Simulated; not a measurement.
{"formula": "GdNi2", "space_group": "Fd-3m", "property": "relaxed structure and formation energy", "method": {"name": "r²SCAN", "program": "dft", "known_error": "On alloys and other crystals with few anions or none in our tests, it missed measured formation enthalpies by 0.05 eV per atom and volumes by 1.5% on average. Its competing phases and elements may have used one too. Put on one zero, their energies agreed within 0.13 meV per atom in nine of ten, but about one magnetic run in fifty ended in another state."}, "notes": ["A learned potential took the relaxation's first steps, and DFT finished it. No distortion of lower symmetry was looked for, except any that an order of spins or orbitals brings, so the crystal may be unstable against one.", "The hull is built from a list of measured and predicted phases of these elements, in the same method. Most of those were relaxed by a learned potential and then loosely by DFT, which in a few left the potential's cell as it was.", "In our tests the cohesive energies of 22 transition metals missed by 0.4 eV per atom on average, and a compound carries its elements' errors in proportion.", "The states at the Fermi level are averaged over about 0.1 eV.", "The formation energy is relative to ferromagnetic hcp Gd and ferromagnetic fcc Ni.", "Our list of phases has no other structure of this formula, so none was compared.", "r²SCAN can choose the wrong magnetic order in a metal."], "values": {"formation_energy_eV_per_atom": -0.334, "energy_above_hull_meV_per_atom": 0, "cohesive_energy_eV_per_atom": 4.78, "band_gap_eV": 0.0, "states_at_fermi_level_per_eV_per_atom": 0.38, "unenhanced_sommerfeld_coefficient_mJ_per_K2_per_mol_of_atoms": 0.9, "density_g_per_cm3": 10.0, "volume_Å3_per_atom": 15.2, "magnetic_order": "ferromagnetic", "kind_of_order_is_decided_in_this_method": true, "net_moment_μB_per_formula_unit": 7.06, "dimensions_of_bonding": 3, "is_polar": false, "nearest_neighbours_Å": {"Ni–Ni": 2.53, "Gd–Ni": 2.96}, "neighbours": {"Gd": "12 Ni at 2.96 Å and 4 Gd at 3.09 Å", "Ni": "6 Ni at 2.53 Å and 6 Gd at 2.96 Å [icosahedron]"}, "lowest_mixture_of_other_formulas": [{"formula": "Gd7Ni16", "space_group": "I-42m", "share_of_atoms": 0.852, "formation_energy_eV_per_atom": -0.334, "structure_is_by_analogy": true}, {"formula": "GdNi", "space_group": "Cmcm", "share_of_atoms": 0.148, "formation_energy_eV_per_atom": -0.315, "structure_is_from": "the Materials Project"}], "energy_above_that_mixture_meV_per_atom": -3}, "measured": ["The measured magnetic order is ferrimagnetic, with only a small moment on Ni, at low temperature (quoted by Chuang et al., arXiv:1911.05306, 2019).", "The measured ordered moment of its Ni atoms is 0.2 μB, antiparallel to Gd, in 1.4 T, at 25 K, by x-ray magnetic circular dichroism (quoted by Lunde et al., arXiv:2511.11260, 2025).", "The measured Curie temperature of its Gd atoms is 85 K, for samples prepared at ambient pressure (quoted by Chuang et al., Physical Review B, 2020).", "A real order can be non-collinear, or repeat over a longer distance than any of the few arrangements that are calculated.", "An ordered moment that is measured by neutrons includes the orbital part, and in an antiferromagnet is lowered by zero-point fluctuations of the spins, while a calculated one is the spin within a sphere.", "Measured: saturation moment per atom 2.37 μB (C15 Laves (MgCu2 type)).", "Measured: saturation moment per atom 2.307 μB (magnetization)."], "structure": {"origin_choice": 2, "cell": {"a": 7.146}, "sites": [["Gd", "8a", 0.125, 0.125, 0.125], ["Ni", "16d", 0.5, 0.5, 0.5]], "relaxed_in": "r²SCAN", "before_relaxation": {"source": "a calculated one from the Materials Project", "space_group": "Fd-3m", "origin_choice": 2, "cell": {"a": 7.146}, "sites": [["Gd", "8a", 0.125, 0.125, 0.125], ["Ni", "16d", 0.5, 0.5, 0.5]]}}, "notes_on_the_results": {"notes": ["The relaxed crystal is itself among the listed phases, one from the Materials Project, and the Materials Project or the COD lists a sample in its space group."]}, "run_times": {"relaxation_and_ground_state": ["r²SCAN single point, 6 runs (spin-polarised): from 7 s (6 atoms, 5×5×5 k-mesh) to 25 s (12 atoms, 256 k-points, light settings) on 4 vCPUs (AMD EPYC), summing to 96 s.", "r²SCAN single point, 3 runs (spin-polarised): from 11 s (12 atoms, 256 k-points, light settings) to 30 s (24 atoms, 128 k-points, light settings) on 16 vCPUs (AMD EPYC), summing to 60 s.", "r²SCAN relaxation (6 atoms, 432 k-points, spin-polarised, 4 steps): 11 s on 4 vCPUs (AMD EPYC).", "r²SCAN single point with band energies (6 atoms, 1,024 k-points, bands at 96 k-points, spin-polarised): 30 s on 4 vCPUs (AMD EPYC).", "Together these used 25 vCPU-minutes."]}}